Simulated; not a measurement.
{"formula": "Na2B29", "space_group": "Imm2", "property": "plasma frequency and Fermi velocity", "method": {"name": "r²SCAN", "program": "The DFT code and BoltzTraP2 26.3.1", "known_error": "In our tests on 28 metals, its plasma frequencies missed the measured ones by 13% in the median and were mostly too high, most of all in the magnets Fe and FeSn, at 1.7 and 2.6 times the measured."}, "notes": ["BoltzTraP2 interpolated the bands from 246 irreducible k-points. The sums over the Fermi surface are at 300 K, without spin–orbit coupling. The plasma frequency is Drude's, unscreened. All electrons are taken to have one mean free path λ, which isn't calculated. Correlations that make electrons heavier are left out."], "structure": {"cell": {"a": 5.809, "b": 10.323, "c": 8.309}, "sites": [["Na", "2a", 0, 0, 0], ["Na", "2b", 0, 0.5, 0.3045], ["B", "2a", 0, 0, 0.4158], ["B", "4d", 0, 0.0838, 0.7005], ["B", "4d", 0, 0.1013, 0.2719], ["B", "4d", 0, 0.1536, 0.5022], ["B", "4d", 0, 0.3463, 0.8242], ["B", "4d", 0, 0.3712, 0.0269], ["B", "4d", 0, 0.416, 0.6234], ["B", "8e", 0.1603, 0.3033, 0.4958], ["B", "8e", 0.1616, 0.1964, 0.8241], ["B", "8e", 0.2471, 0.169, 0.6201], ["B", "8e", 0.2467, 0.3293, 0.7002]], "relaxed_in": "r²SCAN", "starting_structure": "a measured one from the Crystallography Open Database"}, "values": {"plasma_frequency_eV": 1.95, "rms_fermi_velocity_1e5_m_per_s": 3.43, "resistivity_times_mean_free_path_1e-16_ohm_m2": 46.6, "lowest_plasma_frequency_eV": 1.51, "highest_plasma_frequency_eV": 2.46, "resistivity_times_mean_free_path_along_best_axis_1e-16_ohm_m2": 32.4, "resistivity_times_mean_free_path_along_worst_axis_1e-16_ohm_m2": 68.5}, "ground_state": {"method": "r²SCAN", "program": "dft", "energy_above_hull_meV_per_atom": 60, "magnetic_order": "none"}, "notes_on_the_results": {"notes": ["The plasma frequency is 2.46 eV along a, 1.76 along b and 1.51 along c, with a root mean square of 1.95. On their own k-mesh, these sums have 0.10 states per eV and atom at the Fermi level.", "The resistivity times λ is 32.4 × 10⁻¹⁶ Ω m² along a, 52.7 along b and 68.5 along c, with a harmonic mean of 46.6.", "The remaining notes are on the crystal's structure and ground state.", "The crystal's relaxation began in space group Cm with 31 atoms in the primitive cell, and ended within 0.03 Å of the higher symmetry of space group Imm2."]}, "run_times": {"this_property": ["r²SCAN single point with band energies, 3 runs (31 atoms, 180 k-points): from 17 s (bands at 88 k-points) to 40 s (bands at 246 k-points) on 16 vCPUs (AMD EPYC), summing to 95 s.", "BoltzTraP2, band interpolation and Boltzmann transport, 2 runs (31 atoms, 3 bands): 2 s (88 irreducible k-points) and 2 s (246 irreducible k-points) on 4 vCPUs (AMD EPYC).", "Together these used 26 vCPU-minutes."]}}